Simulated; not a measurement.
{"formula": "LaZn3Ge2", "space_group": "C2/m", "property": "electric field gradients and quadrupole couplings", "method": {"name": "r²SCAN", "program": "dft", "known_error": "In our tests on 74 crystals, 83 quadrupole couplings of various elements lay typically 10% from the measured ones, and within 25% four times in five, though small ones can be far off."}, "notes": ["The gradients are for atoms at rest. Vzz is the tensor's principal value of largest size. A coupling is the size of eQVzz/h, for the isotope's tabulated quadrupole moment Q (Stone, IAEA, INDC(NDS)-0833, 2021). A site's number counts its element's sites in the structure's order."], "structure": {"cell": {"a": 16.181, "b": 4.139, "c": 7.701, "beta": 116.66}, "sites": [["La", "4i", 0.1445, 0, 0.0527], ["Zn", "4i", 0.0444, 0, 0.3949], ["Zn", "4i", 0.3124, 0, 0.5457], ["Zn", "4i", 0.4048, 0, 0.3285], ["Ge", "4i", 0.2032, 0, 0.702], ["Ge", "4i", 0.4814, 0, 0.8181]], "relaxed_in": "r²SCAN", "starting_structure": "a calculated one from the Alexandria database"}, "values": {"sites": {"La": {"Vzz_1e21_V_per_m2": 3.84, "asymmetry": 0.6, "Vzz_axis": "towards a neighbouring Ge", "isotope": "139La", "quadrupole_coupling_size_MHz": 19.1, "highest_NQR_line_MHz": 3.95}, "Zn1": {"Vzz_1e21_V_per_m2": -1.43, "asymmetry": 0.63, "isotope": "67Zn", "quadrupole_coupling_size_MHz": 4.21, "highest_NQR_line_MHz": 1.18}, "Zn2": {"Vzz_1e21_V_per_m2": 1.63, "asymmetry": 0.66, "isotope": "67Zn", "quadrupole_coupling_size_MHz": 4.8, "highest_NQR_line_MHz": 1.34}, "Zn3": {"Vzz_1e21_V_per_m2": -1.27, "asymmetry": 0.62, "isotope": "67Zn", "quadrupole_coupling_size_MHz": 3.75, "highest_NQR_line_MHz": 1.06}, "Ge1": {"Vzz_1e21_V_per_m2": -3.09, "asymmetry": 0.16, "isotope": "73Ge", "quadrupole_coupling_size_MHz": 14.7, "highest_NQR_line_MHz": 2.44}, "Ge2": {"Vzz_1e21_V_per_m2": 10.3, "asymmetry": 0.34, "isotope": "73Ge", "quadrupole_coupling_size_MHz": 49.0, "highest_NQR_line_MHz": 8.09}}}, "ground_state": {"method": "r²SCAN", "program": "dft", "energy_above_hull_meV_per_atom": 114, "magnetic_order": "none"}, "notes_on_the_results": {"notes": ["At Zn1, Zn2, Zn3, Ge1 and Ge2, a coarser mesh of k-points may change the gradient by up to a quarter, or by 0.04 × 10²¹ V/m² where it is small."]}, "run_times": {"this_property": ["r²SCAN single point with electric field gradients, 2 runs (12 atoms): 28 s (384 k-points) and 37 s (972 k-points) on 16 vCPUs (Intel Xeon)."]}}